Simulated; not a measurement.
{"formula": "Hf2CP", "space_group": "P6_3/mmc", "property": "plasma frequency and Fermi velocity", "method": {"name": "r²SCAN", "program": "The DFT code and BoltzTraP2 26.3.1", "known_error": "In our tests on 28 metals, its plasma frequencies missed the measured ones by 13% in the median and were mostly too high, most of all in the magnets Fe and FeSn, at 1.7 and 2.6 times the measured."}, "notes": ["BoltzTraP2 interpolated the bands from 160 irreducible k-points. The sums over the Fermi surface are at 300 K, without spin–orbit coupling. The plasma frequency is Drude's, unscreened. All electrons are taken to have one mean free path λ, which isn't calculated. Correlations that make electrons heavier are left out."], "structure": {"cell": {"a": 3.422, "c": 11.964}, "sites": [["Hf", "4f", "1/3", "2/3", 0.6046], ["C", "2a", 0, 0, 0], ["P", "2c", "1/3", "2/3", 0.25]], "relaxed_in": "r²SCAN", "starting_structure": "a calculated one, made by putting other elements into a structure from the Materials Project or the Crystallography Open Database and relaxing it with the learned potential PET-OMat"}, "values": {"plasma_frequency_eV": 4.57, "rms_fermi_velocity_1e5_m_per_s": 5.7, "resistivity_times_mean_free_path_1e-16_ohm_m2": 13.8, "lowest_plasma_frequency_eV": 2.22, "highest_plasma_frequency_eV": 5.37, "resistivity_times_mean_free_path_along_best_axis_1e-16_ohm_m2": 9.96, "resistivity_times_mean_free_path_along_worst_axis_1e-16_ohm_m2": 61.0}, "ground_state": {"method": "r²SCAN", "program": "dft", "energy_above_hull_meV_per_atom": 25, "magnetic_order": "none"}, "notes_on_the_results": {"notes": ["The plasma frequency is 5.37 eV in the ab plane and 2.22 along c, with a root mean square of 4.57. On their own k-mesh, these sums have 0.37 states per eV and atom at the Fermi level.", "The resistivity times λ is 9.96 × 10⁻¹⁶ Ω m² in the ab plane and 61.0 along c, with a harmonic mean of 13.8."]}, "run_times": {"this_property": ["r²SCAN single point with band energies, 3 runs (8 atoms, 576 k-points): from 41 s (bands at 72 k-points) to 60 s (bands at 160 k-points) on 4 vCPUs (Intel Xeon), summing to 2.4 min.", "BoltzTraP2, band interpolation and Boltzmann transport, 2 runs (8 atoms, 6 bands): 5 s (72 irreducible k-points) and 6 s (160 irreducible k-points) on 4 vCPUs (Intel Xeon).", "Together these used 10 vCPU-minutes."]}}